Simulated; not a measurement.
{"formula": "C22H10Cl4N2", "space_group": "P-1", "property": "Bader charges", "method": {"name": "r²SCAN+rVV10, with Bader's analysis of the density", "program": "our DFT code", "known_error": "In our tests on over 100 crystals, our DFT code's and VASP's mean charges of an element differed by 0.01 e in the median, and by about 0.3 e at most, in perchlorates, where our DFT code's match a calculation with all the electrons."}, "notes": ["Sites are numbered by element in the order of the structure's list, and are given only where an element's atoms differ by 0.05 e or more.", "A Bader charge is not an oxidation state: in a salt it's usually smaller, and in an alloy it also counts how the atoms share the space.", "Our own script averages the atoms' charges, and gives any maximum of the density on a bond between two like atoms of a non-metal or metalloid to those atoms."], "caution": "The crystal's structure or ground state is in some doubt; see the notes after the results.", "values": {"mean_charges_e": {"C": 0.11, "H": 0.07, "N": -1.23, "Cl": -0.16}, "charges_of_unlike_sites_e": {"C1": -0.02, "C2": -0.05, "C3": -0.06, "C4": -0.02, "C5": -0.04, "C6": -0.04, "C7": -0.04, "C8": 0.97, "C9": 0.18, "C10": 0.17, "C11": 0.18}, "mean_basin_volumes_Å3": {"C": 9.8, "H": 6.9, "N": 24.9, "Cl": 29.0}}, "structure": {"cell": {"a": 7.146, "b": 8.536, "c": 8.716, "alpha": 66.1, "beta": 70.74, "gamma": 75.93}, "sites": [["C", "2i", -0.0023, 0.4512, 0.1759], ["C", "2i", -0.0027, 0.3963, 0.3529], ["C", "2i", 0.0845, 0.383, 0.9117], ["C", "2i", 0.0845, 0.3315, 0.0857], ["C", "2i", 0.0825, 0.2346, 0.4356], ["C", "2i", 0.1713, 0.1645, 0.1757], ["C", "2i", 0.1724, 0.1182, 0.3452], ["C", "2i", 0.3342, 0.8467, 0.8654], ["C", "2i", 0.4167, 0.6716, 0.9331], ["C", "2i", 0.4289, 0.5992, 0.1063], ["C", "2i", 0.4884, 0.5716, 0.8262], ["H", "2i", 0.0748, 0.5142, 0.5789], ["H", "2i", 0.0841, 0.1934, 0.5704], ["H", "2i", 0.1498, 0.292, 0.844], ["H", "2i", 0.2374, 0.076, 0.1056], ["H", "2i", 0.2415, 0.9916, 0.4131], ["N", "2i", 0.2683, 0.9897, 0.81], ["Cl", "2i", 0.3414, 0.724, 0.2326], ["Cl", "2i", 0.4743, 0.6612, 0.6158]], "relaxed_in": "r²SCAN+rVV10", "starting_structure": "a measured one from the Crystallography Open Database"}, "ground_state": {"method": "r²SCAN+rVV10", "program": "our DFT code", "energy_above_hull_meV_per_atom": 347, "magnetic_order": "none"}, "notes_on_the_results": {"notes": ["The remaining notes are on the crystal's structure and ground state.", "In our tests on crystals of molecules, so narrow a gap in r²SCAN+rVV10 was typically 25 to 40% narrower than HSE06's, which may itself be too narrow."]}, "run_times": {"this_property": ["Our DFT code, r²SCAN+rVV10 single point with Bader charges (38 atoms, 100 k-points): 27 s on 16 vCPUs (AMD EPYC)."]}}